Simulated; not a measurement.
{"formula": "In7AlP8", "space_group": "F-43m", "property": "point defect", "of": {"defect": "Er on In's site", "site": ["In", "24g", 0.0006, 0.25, 0.25]}, "method": {"name": "HSE06 supercell at one k-point, with the atoms held where r²SCAN+rVV10 left them after a search in PBEsol, and corrected for its size, with the 4f electrons of Er held in the core, as many as Er³⁺ has", "program": "VASP 6.6.1, with our DFT code for the band gap and the permittivities, and pydefect 0.10.1 for the correction", "known_error": "This sort of defect wasn't checked systematically, but donors' levels deeper than 0.1 eV were 0.3 eV from measured ones on average, and anion vacancies' 0.5 eV; any level at which the 4f shell of Er gains or loses an electron is missing, and so is any charge that needs one."}, "notes": ["VASP then ran HSE06 on one of the defect's structures and on the perfect cell, with the atoms held. Those are the states that were stable in r²SCAN or might become so, and the hybrid hasn't tested any other charge. The valence-band top is the perfect cell's highest level, moved by r²SCAN's step from its k-point to the true top, and the gap of 1.7 eV is HSE06's by our DFT code.", "The 4f electrons of Er are held in the core, so any band edge, level or trapping that they would bring is left out.", "An electron that might trap itself beside it wasn't sought. Only the nearest neighbours are listed, so longer bonds may be left out.", "The remaining notes are on the crystal's structure and ground state.", "The gap in r²SCAN+rVV10 is typically 20 to 30% too narrow, by our tests."], "structure": {"cell": {"a": 11.663}, "sites": [["In", "4a", 0, 0, 0], ["In", "24g", 0.0006, 0.25, 0.25], ["Al", "4b", 0.5, 0.5, 0.5], ["P", "16e", 0.3806, 0.3806, 0.3806], ["P", "16e", 0.875, 0.875, 0.875]], "relaxed_in": "r²SCAN+rVV10", "starting_structure": "an ordered model of a disordered alloy, made by putting other elements into a structure from the Materials Project or the Crystallography Open Database and relaxing it with the learned potential PET-OMat"}, "values": {"host_band_gap_eV": 1.7, "stable_charges": [0], "transition_levels": []}, "ground_state": {"method": "r²SCAN+rVV10", "program": "our DFT code", "energy_above_hull_meV_per_atom": 9, "magnetic_order": "none"}, "notes_on_the_results": {"notes": ["Charges from +2 to −2 were calculated, in a supercell of 64 atoms whose images lie 11.7 Å apart. There, at one mean-value k-point, away from Γ, VASP relaxed 16 defect structures with PBEsol, and then, with r²SCAN+rVV10, the best at each charge that the defect held. A relaxation stops, often at its first step in the second functional, once it is predicted to gain under 4 meV more in the first or 8 meV in the second, and that gain is counted. One that runs out of steps may have up to 50 meV left. The size correction (after Kumagai and Oba) uses a static permittivity of 12.0. Of two sites it is on the one that is lowest at a charge of 0, by 0.09 eV in PBEsol. Its other charges were started only there, and on another site its levels may differ.", "The defect is neutral at every Fermi level, with no level found in the gap. No positive state was found to be stable in the gap. No negative state was found to be stable in the gap.", "Counting from the valence-band top, the study from r²SCAN+rVV10's energies, in the same gap, has no level in the gap.", "At a charge of 0, it has 4 P at 2.64 to 2.68 Å, where In had 4 P at 2.53 to 2.56 Å."]}, "run_times": {"this_property": ["Our DFT code, r²SCAN single point, 2 runs (16 atoms): 6 s (3×3×3 k-mesh) and 10 s (5×5×5 k-mesh) on 4 vCPUs (AMD EPYC).", "Our DFT code, r²SCAN single point with band energies, 3 runs (16 atoms): from 11 s (3×3×3 k-mesh, bands at 2 k-points) to 17 s (4×4×4 k-mesh, bands at 4 k-points) on 4 vCPUs (AMD EPYC), summing to 42 s.", "Our DFT code, HSE06 single point (16 atoms, 4×4×4 k-mesh): 47 s on 16 vCPUs (AMD EPYC).", "Our DFT code, r²SCAN DFPT Γ-point phonons, permittivity and Born charges with their ground state (16 atoms, 4×4×4 k-mesh, 4×4×4 k-mesh for the density and further k-points of its own for the field's response): 74 s on 16 vCPUs (AMD EPYC).", "pydefect, finite-size charge corrections, 14 runs: 2 to 3 s each on 4 vCPUs, summing to 30 s.", "Its runs, timed or not, include those on the perfect crystal, and the semilocal search for the defect's structures."]}}